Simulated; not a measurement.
{"formula": "KAmSe4", "space_group": "P4/nbm", "property": "plasma frequency and Fermi velocity", "method": {"name": "r²SCAN+rVV10", "program": "The DFT code and BoltzTraP2 26.3.1", "known_error": "In our tests on 28 metals, its plasma frequencies missed the measured ones by 13% in the median and were mostly too high, most of all in the magnets Fe and FeSn, at 1.7 and 2.6 times the measured."}, "notes": ["BoltzTraP2 interpolated the bands from 168 irreducible k-points. The sums over the Fermi surface are at 300 K, without spin–orbit coupling. The plasma frequency is Drude's, unscreened. All electrons are taken to have one mean free path λ, which isn't calculated. Correlations that make electrons heavier are left out.", "In reality an actinide's 5f bands are much changed by spin–orbit coupling and by correlation, which are left out, so these figures are only a rough guide wherever those bands reach the Fermi level.", "These are the figures of the magnetic order that is given, and can change much with that order.", "The remaining notes are on the crystal's structure and ground state.", "Nearly all the compounds of Am from which the hull is built are copies of like elements' compounds, so a missing competing phase is likelier than usual.", "A partly filled 5f shell has several states in r²SCAN, and a calculation can end in one that is up to 0.1 eV per atom above the lowest, with another gap and another ranking of the magnetic orders. In our tests against measurement, r²SCAN bound trivalent americium too weakly, by about 0.8 eV for each Am atom, and tetravalent by 0.4. So it can make americium divalent where it really isn't.", "The ground state's moments on americium are the spins alone, without the orbital moments that spin–orbit coupling brings. In trivalent americium, the usual kind, the orbital moment cancels the spin, so americium may really have no moment.", "r²SCAN puts the filled 5f levels of americium too high and the empty ones too low, which can close a gap, and then makes its magnetic order unreliable.", "r²SCAN+rVV10 can give a metal moments that are too large, or that the real one lacks, and can choose the wrong order."], "caution": "Some of these results are doubtful; see the notes after them.", "structure": {"origin_choice": 2, "cell": {"a": 6.253, "c": 8.326}, "sites": [["K", "2a", 0.25, 0.25, 0], ["Am", "2b", 0.25, 0.25, 0.5], ["Se", "8m", 0.1149, 0.8851, 0.2832]], "relaxed_in": "r²SCAN+rVV10", "starting_structure": "a calculated one, made by putting other elements into a structure from the Materials Project or the Crystallography Open Database, with its cell estimated from like compounds, by learned potentials and a fit to DFT's volumes"}, "values": {"plasma_frequency_eV": 0.9, "rms_fermi_velocity_1e5_m_per_s": 1.98, "resistivity_times_mean_free_path_1e-16_ohm_m2": 141, "lowest_plasma_frequency_eV": 0.11, "highest_plasma_frequency_eV": 1.1, "resistivity_times_mean_free_path_along_best_axis_1e-16_ohm_m2": 94.6, "resistivity_times_mean_free_path_along_worst_axis_1e-16_ohm_m2": null, "spin_polarisation_of_current_percent": 12}, "ground_state": {"method": "r²SCAN+rVV10", "program": "dft", "energy_above_hull_meV_per_atom": 0, "magnetic_order": "ferromagnetic", "kind_of_order_is_decided_in_this_method": false}, "notes_on_the_results": {"notes": ["The plasma frequency is 1.10 eV in the ab plane and 0.11 along c, with a root mean square of 0.90.", "The resistivity times λ is 94.6 × 10⁻¹⁶ Ω m² in the ab plane and 5900 along c, with a harmonic mean of 141. A product of over 999 isn't given as a value, since it is only rough, and the k-mesh's noise can make it far too low.", "The mean plasma frequency is 0.67 eV for the majority spin and 0.60 eV for the minority spin, which add in squares. In these sums the two spins have 0.18 and 0.03 states per eV and atom, with root-mean-square velocities of 1.61 and 3.38 × 10⁵ m/s. With one relaxation time, the current's spin polarisation is 12%, in favour of the majority spin.", "A plasma frequency under 0.2 eV may be mostly the k-mesh's noise.", "The remaining notes are on the crystal's structure and ground state.", "The magnetic order is undecided, since the lowest states are too close to rank with confidence.", "Spin–orbit coupling takes the ground state's density of states at the Fermi level from 0.32 to 0.58 per eV per atom. So large a change may come from a sharp peak, and is then unreliable."]}, "run_times": {"this_property": ["r²SCAN+rVV10 single point with band energies, 5 runs (12 atoms, 256 k-points, spin-polarised): from 54 s (bands at 32 k-points) to 2.8 min (bands at 320 k-points) on 16 vCPUs (Intel Xeon), summing to 8.5 min.", "BoltzTraP2, band interpolation and Boltzmann transport, 3 runs (12 atoms, 11 bands): from 3 s (32 irreducible k-points) to 4 s (168 irreducible k-points) on 4 vCPUs (Intel Xeon), summing to 10 s.", "Together these used 2.3 vCPU-hours."]}}